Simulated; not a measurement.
{"formula": "SrMg10Pd2", "space_group": "Fmmm", "property": "orbital make-up of the electronic states", "method": {"name": "r²SCAN, with Löwdin's projections of the states", "program": "our DFT code", "known_error": "In our tests on 61 crystals, our DFT code and VASP agreed within 0.05 eV on a centre and 1 point on a share nine times in ten, but another choice of orbitals often changes a share by 10 to 60% of itself, and typically moves a centre by 0.1 eV, or by 0.3 for an early metal's d and 0.7 for a metal's p."}, "notes": ["Our DFT code projects the states on free atoms' orbitals, made orthogonal by Löwdin's method, and our own script averages over energy, so counts and shares are approximate.", "A shell's centre is the mean energy of the middle 80% of its filled states, over all its element's atoms, and its marks are the means around their 10% and 90% points. Its count includes its share of the bonds, so a formally empty shell has one too.", "Energies are from the Fermi level, and states are counted down to −12 eV. A shell may have gaps between its marks, so its centre is a mean and needn't be a level. Weight in a distant band can pull a mark far out, and the centre too.", "Densities of states are of both spins, and are converged to about 5%, except beside narrow peaks and in dips. Those at the Fermi level are averaged over about 0.1 eV, so beside a steep edge they take in its tail.", "The empty d shell of Sr is projected on for the shares, and not for the counts.", "The d shell of Sr is wide enough to take in part of the neighbours' states, so its weight at the Fermi level can be too high."], "caution": "Some of these results are doubtful; see the notes after them.", "structure": {"cell": {"a": 5.767, "b": 13.806, "c": 14.607}, "sites": [["Sr", "4a", 0, 0, 0], ["Mg", "8e", 0.25, 0.25, 0], ["Mg", "16m", 0, 0.1048, 0.3792], ["Mg", "16m", 0, 0.1601, 0.1826], ["Pd", "8d", 0.25, 0, 0.25]], "relaxed_in": "r²SCAN", "starting_structure": "a calculated one from the Alexandria database"}, "values": {"filled_shells": {"Pd 4d": {"electrons_per_atom": 9.7, "centre_eV": -3.12, "lower_mark_eV": -4.1, "upper_mark_eV": -2.0}}, "states_at_the_fermi_level_per_eV_per_atom": 0.46, "mean_states_per_eV_per_atom_in_ranges_from_the_fermi_level": {"−1.5 to 0 eV": 0.41, "−0.3 to 0 eV": 0.45, "0 to 0.3 eV": 0.45, "0 to 1.5 eV": 0.39}, "shares_at_the_fermi_level_percent": {"Sr 4d": 22, "Pd 4d": 4, "the rest": 74}, "states_at_the_fermi_level_per_eV_per_atom_of_its_element": {"Sr 4d": 1.29, "Pd 4d": 0.13}}, "ground_state": {"method": "r²SCAN", "program": "our DFT code", "energy_above_hull_meV_per_atom": 48, "magnetic_order": "none"}, "notes_on_the_results": {"notes": ["Within 1.5 eV of the Fermi level the density of states, per eV and atom and averaged over about 0.1 eV, is highest (0.48) at +0.40 eV. Within 1.5 eV of the Fermi level it is lowest (0.28) at +1.45 eV.", "The rest of the states lies in shells that aren't named, such as most elements' outer s, or in no orbital, as between the atoms. At the Fermi level it is so large that the named shells are a poor description. Most metals' empty p shells aren't projected on, so their neighbours' counts and shares take in part of that weight."]}, "run_times": {"this_property": ["Our DFT code, r²SCAN single point with density of states, 2 runs (13 atoms, 7×7×7 k-mesh, 13×13×13 k-mesh for the density of states): 46 to 47 s each on 16 vCPUs (AMD EPYC).", "Of these, the runs added for the analysis of the shells (methods run: r²SCAN) used 12 vCPU-minutes.", "Of these, the runs added for the analysis of the Fermi level (methods run: r²SCAN) used 13 vCPU-minutes.", "A calculation may also rest on runs that weren't added for it."]}}